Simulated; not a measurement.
{"material": "In(101) on Ta-ended Ta₂N(0001) (ε-Fe₂N structure)", "family": "metal films on conducting carbides and nitrides", "design": {"metal": "In(101)", "substrate": "Ta2N(0001):Ta"}, "interface": "In(101) on Ta-ended Ta₂N(0001) (ε-Fe₂N structure)", "metal_structure": "body-centred tetragonal", "model": "A clean film on a clean face, at 0 K. It is strained to a common cell with at least six of its atoms to a layer, and never to a smaller one or a multiple of that, even where the two lattices match, so it usually meets the face at many different sites. The work of adhesion is the work to part them, or twice the metal's surface energy if that is less. The contact angle follows from it by the Young–Dupré equation.", "method": "r²SCAN+rVV10 with PAW at 450 eV, in the DFT code. The learned potential PET-MAD searched for the face's reconstruction and the film's placing, and DFT relaxed the lowest that it found, with the ceramic's lower half held and the film's outer layers rigid. There is no dipole correction. Each material's crystal and surface energy, and an insulator's band edges, were calculated once beforehand, and aren't among this design's timed runs.", "check_against_measurements": {"summary": "The work of adhesion was compared with published wetting, mostly read at second hand (Samsonov 1980, Xiao 1996, Nicholas 1998, Frage 2002, and others). Nearly all is of liquid drops, whose works were divided by 0.78, the median ratio of the liquids' measured tensions to the calculated surface energies. Only six pairs on these crystals were scored, too few for a verdict. Changes between Ag, Cu, Co and Ni on TiN were 0.89 J/m² off, against 1.68 for predicting none. The one change of substrate was 2.7 J/m² off, against a single doubtful angle for Co on ZrN, so the least change is supported only for a change of metal. On TiN and TiC, Ag, Cu, Co and Sn came out 0.5 to 1.2 J/m² too high. Pairs that reacted in the laboratory or were disputed were left out, though some are allowed here, such as Co on TiC. The angle was not scored, and the height is unchecked. Those six are all on the rock salt structure. Two that were found later, Cu on Mo₂C and Ag on Ti₂SnC, were missed by 0.1 and 0.2 J/m². The second was calculated to wet fully, so its value is just twice silver's surface energy. The other structures are unchecked, as are films of Sb, Bi and compounds.", "properties": {"work of adhesion": {"bar": "missed, with an error in a change of 1.30 J/m² where at most 0.45 was allowed, on 4 independent changes where 8 were needed", "least_change_taken_as_resolved": "1.5 J/m²"}}}, "warnings": ["This face's ending names its highest atoms, or an ionic crystal's highest cation, which needn't make up its whole outer plane."], "caution": "Some of these results are doubtful; see the notes after them.", "work_of_adhesion_J_per_m2": 1.03, "work_to_part_J_per_m2": 3.04, "work_to_part_before_sides_relax_J_per_m2": 3.22, "work_to_part_by_PET_MAD_J_per_m2": 2.83, "given_back_as_sides_relax_J_per_m2": {"film": 0.15, "ceramic": 0.03}, "contact_angle_degrees": 0, "metal_surface_energy_J_per_m2": 0.52, "ceramic_surface_energy_mean_of_both_faces_J_per_m2": 3.24, "first_layer_above_highest_ceramic_atom_angstrom": 2.39, "first_layer_to_nearest_ceramic_atom": {"In–Ta": {"least_angstrom": 2.85, "mean_angstrom": 2.95, "film_atoms": 13, "film_atoms_near_the_least": 13, "near_means_within_angstrom": 0.35}, "In–N": {"least_angstrom": 3.91, "mean_angstrom": 4.06, "film_atoms": 13, "film_atoms_near_the_least": 12, "near_means_within_angstrom": 0.35}}, "in_the_top_angstrom_of_a_cell_of_the_bare_face": "3 Ta", "area_angstrom2": 120.7, "film_principal_strains": [0.0379, -0.0585], "angle_as_laid_between_film_shortest_in_plane_bond_and_face_shortest_repeat_degrees": 6.6, "k_mesh": [3, 2, 1], "crystals": ["Ta₂N is indexed in P-31m, with a = 5.279 Å, c = 4.921 Å, as DFT relaxed it. It started from the Materials Project's entry mp-1079438, which PET-MAD relaxed first."], "structure_relaxed_by_PET_MAD": {"cell_angstrom": [[7.918, 4.572, 0.0], [-10.558, 9.143, 0.0], [0.0, 0.0, 30.029]], "elements": ["Ta", "Ta", "Ta", "Ta", "Ta", "Ta", "Ta", "Ta", "Ta", "Ta", "Ta", "Ta", "Ta", "Ta", "Ta", "N", "N", "N", "N", "N", "Ta", "Ta", "Ta", "Ta", "Ta", "Ta", "Ta", "Ta", "Ta", "Ta", "Ta", "Ta", "Ta", "Ta", "Ta", "N", "N", "N", "N", "N", "N", "N", "N", "N", "N", "Ta", "Ta", "Ta", "Ta", "Ta", "Ta", "Ta", "Ta", "Ta", "Ta", "Ta", "Ta", "Ta", "Ta", "Ta", "N", "N", "N", "N", "N", "Ta", "Ta", "Ta", "Ta", "Ta", "Ta", "Ta", "Ta", "Ta", "Ta", "Ta", "Ta", "Ta", "Ta", "Ta", "N", "N", "N", "N", "N", "N", "N", "N", "N", "N", "In", "In", "In", "In", "In", "In", "In", "In", "In", "In", "In", "In", "In", "In", "In", "In", "In", "In", "In", "In", "In", "In", "In", "In", "In", "In", "In", "In", "In", "In", "In", "In", "In", "In", "In", "In", "In", "In", "In", "In", "In", "In", "In", "In", "In", "In", "In", "In", "In", "In", "In", "In"], "positions_angstrom": [[-3.527, 6.155, 13.752], [-0.924, 1.57, 13.832], [1.737, 6.132, 13.842], [-0.93, 10.698, 13.77], [-6.12, 10.68, 13.853], [-0.909, 7.586, 13.766], [1.769, 3.014, 13.833], [4.348, 7.651, 13.822], [-6.14, 7.539, 13.784], [-3.534, 12.165, 13.836], [-3.449, 9.121, 13.734], [-0.832, 4.61, 13.76], [1.766, 9.129, 13.856], [-8.748, 9.167, 13.811], [4.429, 4.59, 13.844], [0.008, 9.142, 12.571], [2.641, 4.578, 12.604], [-2.644, 4.576, 12.564], [-5.28, 9.141, 12.58], [-10.561, 9.156, 12.614], [-4.413, 7.644, 11.332], [-1.773, 3.058, 11.357], [0.881, 7.63, 11.355], [-1.772, 12.212, 11.37], [3.512, 3.068, 11.37], [-1.774, 6.078, 11.326], [0.868, 1.512, 11.371], [3.51, 6.078, 11.367], [0.881, 10.658, 11.363], [-4.414, 10.667, 11.35], [-1.738, 9.145, 11.334], [0.895, 4.57, 11.374], [-4.388, 4.567, 11.337], [-7.029, 9.154, 11.369], [6.172, 4.578, 11.375], [-2.641, 7.624, 10.1], [-0.0, 3.05, 10.115], [2.639, 7.614, 10.107], [-7.921, 7.624, 10.117], [5.276, 3.058, 10.114], [-5.282, 6.098, 10.104], [5.276, 6.094, 10.114], [0.007, 6.094, 10.11], [-2.64, 10.677, 10.111], [2.637, 1.53, 10.116], [-3.519, 6.095, 8.859], [-0.88, 1.523, 8.859], [1.76, 6.095, 8.859], [-0.88, 10.667, 8.859], [-6.158, 10.667, 8.859], [-0.879, 7.62, 8.859], [1.76, 3.049, 8.859], [-3.519, 3.049, 8.859], [-6.158, 7.62, 8.859], [-3.519, 12.192, 8.859], [-3.52, 9.143, 8.859], [-0.881, 4.572, 8.859], [1.759, 9.143, 8.859], [-8.799, 9.143, 8.859], [4.398, 4.572, 8.859], [0.0, 9.143, 7.675], [2.64, 4.571, 7.675], [-2.639, 4.571, 7.675], [-5.279, 9.143, 7.675], [-10.558, 9.143, 7.675], [-4.375, 7.578, 6.427], [-1.736, 3.007, 6.427], [0.904, 7.578, 6.427], [-1.736, 12.15, 6.427], [3.543, 3.007, 6.427], [-1.736, 6.136, 6.427], [0.903, 1.564, 6.427], [3.543, 6.136, 6.427], [-7.015, 6.136, 6.427], [-4.376, 10.707, 6.427], [-1.805, 9.143, 6.427], [0.834, 4.572, 6.427], [-4.445, 4.572, 6.427], [-7.084, 9.143, 6.427], [6.113, 4.572, 6.427], [-2.639, 7.62, 5.5], [0.001, 3.048, 5.5], [2.64, 7.62, 5.5], [-7.918, 7.62, 5.5], [-5.278, 12.191, 5.5], [-5.279, 6.095, 5.5], [5.279, 6.095, 5.5], [0.0, 6.095, 5.5], [-2.639, 10.667, 5.5], [-7.918, 10.667, 5.5], [3.792, 14.927, 16.246], [1.089, 13.594, 16.255], [8.633, 15.124, 16.236], [3.506, 18.315, 16.284], [0.927, 16.77, 16.297], [-1.75, 12.152, 16.246], [-1.805, 18.31, 16.267], [-1.745, 15.205, 16.263], [-2.168, 21.307, 16.288], [-4.487, 17.031, 16.227], [-7.131, 15.42, 16.286], [5.27, 12.181, 16.177], [-6.997, 18.767, 16.256], [2.03, 12.382, 18.939], [-0.218, 9.967, 19.066], [5.627, 11.996, 19.072], [0.88, 15.272, 19.032], [-1.412, 12.766, 19.15], [4.289, 14.8, 19.144], [-2.488, 15.602, 19.135], [-4.768, 13.133, 19.148], [-3.718, 18.358, 18.912], [-5.971, 15.969, 19.006], [-0.309, 18.123, 19.035], [-7.245, 18.774, 19.174], [-1.532, 20.904, 19.145], [3.453, 13.219, 21.83], [1.219, 10.757, 21.83], [6.904, 12.867, 21.83], [2.234, 16.032, 21.83], [0.001, 13.57, 21.83], [-2.232, 11.109, 21.83], [-1.217, 16.384, 21.83], [-3.45, 13.922, 21.83], [-2.435, 19.197, 21.83], [-4.669, 16.736, 21.83], [-6.902, 14.274, 21.83], [-5.887, 19.549, 21.83], [-8.12, 17.087, 21.83], [1.712, 14.206, 24.529], [-0.521, 11.744, 24.529], [5.164, 13.854, 24.529], [0.494, 17.019, 24.529], [-1.74, 14.557, 24.529], [-3.973, 12.096, 24.529], [-2.958, 17.37, 24.529], [-5.191, 14.909, 24.529], [-4.176, 20.184, 24.529], [-6.409, 17.722, 24.529], [-0.724, 19.832, 24.529], [2.93, 11.392, 24.529], [-9.861, 18.074, 24.529]]}, "structure_relaxed_by_DFT": {"cell_angstrom": [[7.918, 4.572, 0.0], [-10.558, 9.143, 0.0], [0.0, 0.0, 30.029]], "elements": ["Ta", "Ta", "Ta", "Ta", "Ta", "Ta", "Ta", "Ta", "Ta", "Ta", "Ta", "Ta", "Ta", "Ta", "Ta", "N", "N", "N", "N", "N", "Ta", "Ta", "Ta", "Ta", "Ta", "Ta", "Ta", "Ta", "Ta", "Ta", "Ta", "Ta", "Ta", "Ta", "Ta", "N", "N", "N", "N", "N", "N", "N", "N", "N", "N", "Ta", "Ta", "Ta", "Ta", "Ta", "Ta", "Ta", "Ta", "Ta", "Ta", "Ta", "Ta", "Ta", "Ta", "Ta", "N", "N", "N", "N", "N", "Ta", "Ta", "Ta", "Ta", "Ta", "Ta", "Ta", "Ta", "Ta", "Ta", "Ta", "Ta", "Ta", "Ta", "Ta", "N", "N", "N", "N", "N", "N", "N", "N", "N", "N", "In", "In", "In", "In", "In", "In", "In", "In", "In", "In", "In", "In", "In", "In", "In", "In", "In", "In", "In", "In", "In", "In", "In", "In", "In", "In", "In", "In", "In", "In", "In", "In", "In", "In", "In", "In", "In", "In", "In", "In", "In", "In", "In", "In", "In", "In", "In", "In", "In", "In", "In", "In"], "positions_angstrom": [[-3.532, 6.152, 13.75], [-0.951, 1.595, 13.75], [1.735, 6.149, 13.785], [-0.973, 10.68, 13.765], [-6.124, 10.694, 13.799], [-0.913, 7.562, 13.75], [1.751, 2.979, 13.773], [4.312, 7.633, 13.768], [-6.126, 7.499, 13.736], [-3.539, 12.127, 13.764], [-3.443, 9.078, 13.723], [-0.812, 4.624, 13.723], [1.765, 9.139, 13.825], [-8.715, 9.147, 13.742], [4.447, 4.567, 13.785], [-0.003, 9.136, 12.58], [2.637, 4.572, 12.595], [-2.65, 4.58, 12.568], [-5.27, 9.134, 12.578], [-10.562, 9.148, 12.601], [-4.405, 7.632, 11.333], [-1.767, 3.05, 11.363], [0.881, 7.616, 11.371], [-1.762, 12.196, 11.361], [3.519, 3.045, 11.373], [-1.773, 6.09, 11.34], [0.872, 1.516, 11.358], [3.518, 6.086, 11.37], [0.88, 10.663, 11.373], [-4.402, 10.666, 11.361], [-1.748, 9.144, 11.346], [0.882, 4.568, 11.37], [-4.407, 4.572, 11.359], [-7.035, 9.145, 11.368], [6.164, 4.573, 11.363], [-2.637, 7.622, 10.106], [-0.002, 3.049, 10.121], [2.639, 7.615, 10.122], [-7.916, 7.618, 10.121], [5.277, 3.048, 10.121], [-5.286, 6.092, 10.115], [5.277, 6.095, 10.12], [0.003, 6.093, 10.12], [-2.64, 10.67, 10.117], [2.641, 1.524, 10.122], [-3.519, 6.095, 8.859], [-0.88, 1.523, 8.859], [1.76, 6.095, 8.859], [-0.88, 10.667, 8.859], [-6.158, 10.667, 8.859], [-0.879, 7.62, 8.859], [1.76, 3.049, 8.859], [-3.519, 3.049, 8.859], [-6.158, 7.62, 8.859], [-3.519, 12.192, 8.859], [-3.52, 9.143, 8.859], [-0.881, 4.572, 8.859], [1.759, 9.143, 8.859], [-8.799, 9.143, 8.859], [4.398, 4.572, 8.859], [0.0, 9.143, 7.675], [2.64, 4.571, 7.675], [-2.639, 4.571, 7.675], [-5.279, 9.143, 7.675], [-10.558, 9.143, 7.675], [-4.375, 7.578, 6.427], [-1.736, 3.007, 6.427], [0.904, 7.578, 6.427], [-1.736, 12.15, 6.427], [3.543, 3.007, 6.427], [-1.736, 6.136, 6.427], [0.903, 1.564, 6.427], [3.543, 6.136, 6.427], [-7.015, 6.136, 6.427], [-4.376, 10.707, 6.427], [-1.805, 9.143, 6.427], [0.834, 4.572, 6.427], [-4.445, 4.572, 6.427], [-7.084, 9.143, 6.427], [6.113, 4.572, 6.427], [-2.639, 7.62, 5.5], [0.001, 3.048, 5.5], [2.64, 7.62, 5.5], [-7.918, 7.62, 5.5], [-5.278, 12.191, 5.5], [-5.279, 6.095, 5.5], [5.279, 6.095, 5.5], [0.0, 6.095, 5.5], [-2.639, 10.667, 5.5], [-7.918, 10.667, 5.5], [3.818, 14.917, 16.193], [1.073, 13.616, 16.201], [8.624, 15.168, 16.222], [3.507, 18.254, 16.211], [0.897, 16.738, 16.253], [-1.756, 12.185, 16.201], [-1.786, 18.317, 16.219], [-1.795, 15.194, 16.194], [-2.128, 21.337, 16.245], [-4.502, 17.014, 16.173], [-7.11, 15.354, 16.232], [5.32, 12.158, 16.167], [-7.033, 18.739, 16.234], [1.915, 12.326, 18.917], [-0.346, 9.922, 19.043], [5.532, 11.927, 19.083], [0.811, 15.229, 19.04], [-1.498, 12.728, 19.16], [4.206, 14.749, 19.104], [-2.583, 15.541, 19.119], [-4.867, 13.075, 19.115], [-3.711, 18.34, 18.843], [-6.04, 15.948, 19.005], [-0.403, 18.079, 19.058], [-7.272, 18.75, 19.166], [-1.604, 20.893, 19.133], [3.494, 13.241, 21.775], [1.261, 10.779, 21.775], [6.946, 12.889, 21.775], [2.276, 16.054, 21.775], [0.043, 13.592, 21.775], [-2.191, 11.131, 21.775], [-1.176, 16.406, 21.775], [-3.409, 13.944, 21.775], [-2.394, 19.219, 21.775], [-4.627, 16.758, 21.775], [-6.86, 14.296, 21.775], [-5.845, 19.571, 21.775], [-8.079, 17.109, 21.775], [1.754, 14.228, 24.474], [-0.48, 11.766, 24.474], [5.205, 13.876, 24.474], [0.535, 17.041, 24.474], [-1.698, 14.579, 24.474], [-3.931, 12.118, 24.474], [-2.916, 17.392, 24.474], [-5.15, 14.931, 24.474], [-4.134, 20.206, 24.474], [-6.368, 17.744, 24.474], [-0.683, 19.854, 24.474], [2.972, 11.414, 24.474], [-9.819, 18.096, 24.474]]}, "work_of_adhesion_is_capped": "The calculated work to part is larger than the metal's own work of cohesion, so the work of adhesion is the latter. The work to part is the interface's, and a margin of under about 0.1 J/m² doesn't settle which would break first.", "notes_on_the_results": {"warnings": ["The first layer's atoms have moved sideways against one another by 1.0 Å in rms, so that layer has turned or rearranged under the rest of the film, and the results are for that structure. In PET-MAD this placing takes 2.83 J/m² to part, against a median of 2.81 for all 16.", "Relaxed from where they part, the two sides would give 3.10 J/m². The work to part is less, since a side lies lower when it's relaxed as it was first made."]}, "run_times": ["search of a film's placings with PET-MAD (142 atoms): 136 s on 16 vCPUs (AMD EPYC).", "r²SCAN+rVV10 relaxation of a slab, 5 runs (52 to 142 atoms): 70 to 1,012 s each on 16 vCPUs (AMD EPYC, Intel Xeon)."]}